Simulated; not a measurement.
{"formula": "Sr2VO3(PO4)", "space_group": "Cm", "property": "infrared spectrum", "method": {"name": "r²SCAN, from the harmonic vibrations at Γ and the Born charges", "program": "dft", "known_error": "In our tests of r²SCAN on 200 measured infrared and Raman lines of 41 crystals, half of the frequencies were within 1.6% and nine in ten within 7%, soft ones worst, but no intensity was compared with a measurement."}, "notes": ["By symmetry, the optical modes are 17A′ + 13A″, seen in both Raman and infrared spectra.", "Only a few kinds of bond are examined in naming a mode's motion, so it may also stretch others.", "The lines are at their harmonic, transverse frequencies. Stability away from Γ wasn't calculated. Intensities are areas, averaged over directions and for a mole of the formula as it's written. A relative one has the largest as 100. Brackets give the direction of the field that is absorbed. Only the main shares of the kinetic energy are given.", "The remaining notes are on the crystal's structure and ground state.", "In our tests on thirteen oxides of pentavalent V, the gap in r²SCAN was from 13% narrower than the measured one to 30% wider, and more often wider."], "caution": "Some of these results are doubtful; see the notes after them.", "structure": {"cell": {"a": 7.415, "b": 9.676, "c": 4.862, "beta": 100.67}, "sites": [["Sr", "4b", 0, 0.1964, 0], ["V", "2a", 0.2993, 0, 0.5773], ["P", "2a", 0.7253, 0, 0.412], ["O", "2a", 0.1497, 0, 0.2742], ["O", "2a", 0.5287, 0, 0.5021], ["O", "2a", 0.8671, 0, 0.6824], ["O", "4b", 0.2346, 0.3686, 0.2395], ["O", "4b", 0.267, 0.1428, 0.7602]], "relaxed_in": "r²SCAN", "starting_structure": "a calculated one from the Open Quantum Materials Database"}, "values": {"infrared_active_lines": 30, "strongest_line_cm-1": 842, "its_intensity_km_per_mol": 1577, "total_intensity_km_per_mol": 8562, "highest_polar_longitudinal_frequency_cm-1": 1132, "lines": [{"frequency_cm-1": 57, "symmetry": "A″ (∥ b)", "relative_intensity": 0, "raman_active": true, "kinetic_energy": "Sr 84%"}, {"frequency_cm-1": 106, "symmetry": "A′ (⊥ b)", "relative_intensity": 3, "raman_active": true, "kinetic_energy": "O 85%"}, {"frequency_cm-1": 110, "symmetry": "A″ (∥ b)", "relative_intensity": 5, "raman_active": true, "kinetic_energy": "O 74%, Sr 20%"}, {"frequency_cm-1": 111, "symmetry": "A′ (⊥ b)", "relative_intensity": 0, "raman_active": true, "kinetic_energy": "Sr 46%, O 37%"}, {"frequency_cm-1": 142, "symmetry": "A″ (∥ b)", "relative_intensity": 0, "raman_active": true, "kinetic_energy": "O 45%, Sr 34%"}, {"frequency_cm-1": 153, "symmetry": "A″ (∥ b)", "relative_intensity": 0, "raman_active": true, "kinetic_energy": "O 66%, Sr 34%"}, {"frequency_cm-1": 154, "symmetry": "A′ (⊥ b)", "relative_intensity": 19, "raman_active": true, "kinetic_energy": "Sr 49%, O 35%"}, {"frequency_cm-1": 162, "symmetry": "A″ (∥ b)", "relative_intensity": 0, "raman_active": true, "kinetic_energy": "O 81%, Sr 18%"}, {"frequency_cm-1": 183, "symmetry": "A′ (⊥ b)", "relative_intensity": 5, "raman_active": true, "kinetic_energy": "O 44%, Sr 43%"}, {"frequency_cm-1": 198, "symmetry": "A′ (⊥ b)", "relative_intensity": 12, "raman_active": true, "kinetic_energy": "Sr 48%, O 34%"}, {"frequency_cm-1": 213, "symmetry": "A″ (∥ b)", "relative_intensity": 10, "raman_active": true, "kinetic_energy": "O 62%, Sr 28%"}, {"frequency_cm-1": 252, "symmetry": "A″ (∥ b)", "relative_intensity": 7, "raman_active": true, "kinetic_energy": "O 48%, Sr 31%, V 20%"}, {"frequency_cm-1": 278, "symmetry": "A′ (⊥ b)", "relative_intensity": 0, "raman_active": true, "kinetic_energy": "O 79%, V 15%"}, {"frequency_cm-1": 313, "symmetry": "A′ (⊥ b)", "relative_intensity": 0, "raman_active": true, "kinetic_energy": "O 76%, V 15%"}, {"frequency_cm-1": 318, "symmetry": "A″ (∥ b)", "relative_intensity": 1, "raman_active": true, "kinetic_energy": "O 92%"}, {"frequency_cm-1": 351, "symmetry": "A′ (⊥ b)", "relative_intensity": 0, "raman_active": true, "kinetic_energy": "O 87%"}, {"frequency_cm-1": 391, "symmetry": "A′ (⊥ b)", "relative_intensity": 7, "raman_active": true, "kinetic_energy": "O 90%"}, {"frequency_cm-1": 406, "symmetry": "A″ (∥ b)", "relative_intensity": 0, "raman_active": true, "kinetic_energy": "O 93%"}, {"frequency_cm-1": 429, "symmetry": "A′ (⊥ b)", "relative_intensity": 26, "raman_active": true, "kinetic_energy": "O 72%, V 27%"}, {"frequency_cm-1": 439, "symmetry": "A″ (∥ b)", "relative_intensity": 0, "raman_active": true, "kinetic_energy": "O 99%"}, {"frequency_cm-1": 519, "symmetry": "A′ (⊥ b)", "relative_intensity": 3, "raman_active": true, "kinetic_energy": "O 72%, P 28%"}, {"frequency_cm-1": 544, "symmetry": "A″ (∥ b)", "relative_intensity": 6, "raman_active": true, "kinetic_energy": "O 76%, P 23%"}, {"frequency_cm-1": 618, "symmetry": "A′ (⊥ b)", "relative_intensity": 19, "raman_active": true, "kinetic_energy": "P 51%, O 41%"}, {"frequency_cm-1": 842, "symmetry": "A′ (⊥ b)", "relative_intensity": 100, "raman_active": true, "kinetic_energy": "O 76%, V 21%"}, {"frequency_cm-1": 857, "symmetry": "A″ (∥ b)", "relative_intensity": 78, "raman_active": true, "kinetic_energy": "O 65%, V 35%"}, {"frequency_cm-1": 867, "symmetry": "A′ (⊥ b)", "relative_intensity": 92, "raman_active": true, "kinetic_energy": "O 74%, V 23%"}, {"frequency_cm-1": 967, "symmetry": "A′ (⊥ b)", "relative_intensity": 34, "raman_active": true, "kinetic_energy": "O 84%", "motion": "stretches P–O"}, {"frequency_cm-1": 997, "symmetry": "A′ (⊥ b)", "relative_intensity": 6, "raman_active": true, "kinetic_energy": "O 96%", "motion": "stretches P–O"}, {"frequency_cm-1": 1062, "symmetry": "A″ (∥ b)", "relative_intensity": 51, "raman_active": true, "kinetic_energy": "O 56%, P 44%", "motion": "stretches P–O"}, {"frequency_cm-1": 1074, "symmetry": "A′ (⊥ b)", "relative_intensity": 56, "raman_active": true, "kinetic_energy": "O 57%, P 43%", "motion": "stretches P–O"}]}, "ground_state": {"method": "r²SCAN", "program": "dft", "energy_above_hull_meV_per_atom": 37, "magnetic_order": "none"}, "notes_on_the_results": {"notes": ["The second strongest line, at 867 cm⁻¹, is 92% as strong as the strongest, so a small error could make them change places.", "The Born charges, as means over directions and each element's atoms, are 2.65 for Sr, 3.61 for V, 3.92 for P and −1.83 for O. A line's dipole needn't follow from the mean Born charges, since their principal values run from −4.57 to −0.71 for O."]}, "run_times": {"this_property": ["r²SCAN DFPT Γ-point phonons, permittivity and Born charges with their ground state (11 atoms, 48 k-points, further k-points of its own for the field's response): 47 s on 16 vCPUs (Intel Xeon)."]}}